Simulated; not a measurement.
{"film": "amorphous In–Ga–Zn oxide (In:Ga:Zn = 10:1:1)", "defect": "an oxygen vacancy", "method": "Plane-wave PAW DFT in VASP 6.6.1, with the potentials In_d, Ga_d_GW, Zn, O and H, at 450 eV, in a periodic amorphous cell of about 72 metal atoms, made self-consistent at the one k-point (¼, ¼, ¼). Each run begins with a rough one in PBEsol, which in a charged cell gives a BRMIX warning, as it starts from neutral atoms. Every run is a single point at a structure that r²SCAN relaxed in our DFT code, in a cell that a learned potential had quenched. A defect's structure is a minimum from a search about one site. It needn't be the lowest there, nor its charge the stable one. The cell has one defect for about 100 O, and a uniform background cancels any charge. Its O are matched to the perfect film's by the least movement, which also names any vacant site, and a distance from the defect is from the nearest of that site and its H. r²SCAN and LAK are meta-GGAs, and HSE06 is a screened hybrid. A hyperfine coupling, as ESR or ENDOR sees it, is between the cell's one unpaired electron and a nucleus, with the atoms at rest, scalar relativity and no spin–orbit coupling. It has an isotropic (Fermi contact) part and a dipolar one, and its principal values include both. The core's polarisation is included for O, and left out for the metals. The nuclear g-factors are 5.586 for ¹H, −0.758 for ¹⁷O, 1.231 for ¹¹⁵In, 1.344 for ⁶⁹Ga and 0.350 for ⁶⁷Zn, from PySCF's table. An atom's spin is that within its own sphere, so the atoms' spins add up to less than one, and H's small sphere holds only about 37% of a neutral H atom's. The spread is the share of the atoms over which the spin lies, by the participation ratio of their spins' sizes. The pattern's standard deviation is that in field of all the ESR lines together, resolved splittings included, from the couplings of all the cell's In, Ga and H, taken as those isotopes, over all directions, at a g of 2 and in a much greater field. It isn't one line's width, and where one nucleus gives most of it, ESR may see separate lines. In, Ga and Zn count as bonded to O within 2.65, 2.35 and 2.5 Å, and to H within 2.45, 2.2 and 2.25, and H to O within 1.3.", "film's_making": "The film is modelled by 7 cubic, periodic and stoichiometric cells of 177 atoms, with no surface and no hydrogen of their own. A learned potential cooled each from a melt, at 30 K/ps from 1,900 to 700 K, at no pressure. Most compositions were cooled more slowly, but those like this one then tend to crystallise. 1 more of this film's cells was dropped for beginning to crystallise. r²SCAN relaxed the cells to zero pressure, though a cube keeps a shear stress of about 1 GPa, and aged them: it put a vacancy (neutral, and +2) or a proton at each O, or a hydride beside each metal atom, relaxed, undid that and relaxed again, and kept any form that was over 0.04 eV lower with no O–O or metal–metal bond. A wider search can still find lower ones. A sputtered or ALD film isn't made so, and its structure may differ.", "known_errors": "Such a form is almost never the stable one, and many sites have none. Of about 2,100, 99% lay over the mean of the two neighbouring charges in HSE06, and a neutral H atom by 1.7 to 3.2 eV. In eight small radicals in r²SCAN, each element's largest principal values were on average within 3% of those of PySCF with all electrons. In another, whose spin lies in a p orbital of O, r²SCAN's isotropic part there was 50% too large, and HSE06's 4%. At a Zn with spin in its d shell, the core's term that is left out can exceed the isotropic coupling. In six defects' cells in r²SCAN, four k-points moved the largest isotropic coupling by at most 3%, though in three the gap closed, so a larger cell, which wasn't tried, might not hold the electron so. LAK's and HSE06's values are at r²SCAN's structure, and would differ at their own. No second code has repeated a film.", "lab_check": "Against the largest principal values at ten nuclei, of interstitial Zn in ZnSe, H in CaF₂, muonium in MgO and the radicals ZnH, GaO and InO, HSE06's median miss was 5%, with eight within 30%, which passes our bars of 15% and three quarters. r²SCAN's was 5%, and LAK's 6%. But the only Ga and In among them, in GaO and InO, were 46 and 68% too small in HSE06, 30 and 44% in r²SCAN, and 10 and 12% in LAK. We found no measured coupling of a vacancy, or in a film.", "series": "Hyperfine couplings: oxygen vacancies in amorphous In–Ga–Zn oxide (In:Ga:Zn = 10:1:1)", "cell": {"name": "cell 1, site 161", "atoms_with_no_defect": "In60 Ga6 Zn6 O105", "side_Å": 13.34, "film's_density_g/cm³": 6.57}, "charge": "+1", "metals_about_the_vacant_site_in_the_perfect_film": "In3", "atoms_within_4_Å_of_the_defect_or_described_below,_by_their_numbers_in_this_cell,_xyz_in_Å": "the vacant site: 0.00 0.00 0.00; In 4: -1.54 0.87 -0.83; In 29: 0.15 1.01 2.00; O 111: 1.89 0.87 0.89; In 27: 0.54 -2.09 -0.68; O 102: 1.46 -0.68 -2.00; O 126: -1.07 -2.56 0.82; O 169: -2.82 0.10 0.74; O 175: -0.80 2.86 -0.43; In 7: 2.89 0.39 -0.90; O 78: -0.68 -0.59 2.97; O 114: -1.05 -2.57 -1.94; O 110: -1.14 1.66 -2.80; O 135: 1.95 2.07 -2.03; O 174: -2.95 -0.28 -1.98; O 106: -1.48 2.21 2.43; In 21: -2.40 -1.59 2.21; O 72: 1.55 -3.25 0.74; In 32: 0.70 1.03 -3.52; In 40: -1.51 3.83 -2.25", "about_this_form": ["In r²SCAN this form's highest filled level lies over the conduction edge or within 0.6 eV of it, so in a larger cell the band may take its electrons."], "electrons": "one more than O²⁻, OH⁻, H⁻ and H₂ need", "spin's_spread": {"r²SCAN": 0.072, "LAK": 0.061, "HSE06": 0.054}, "atom_with_the_most_spin_in_its_sphere": {"r²SCAN": "In 4", "LAK": "In 4", "HSE06": "In 4"}, "nuclei,_which_are_any_H_and_the_atoms_with_the_most_spin_or_contact_density": [{"nucleus": "¹¹⁵In of atom 4", "neighbours": "O at 2.15, 2.16, 2.17 and 2.17 Å; nearest metal In at 3.24 Å", "from_the_defect_Å": 1.95, "in_the_perfect_film": "O at 2.06, 2.16, 2.17, 2.17 and 2.18 Å; nearest metal In at 3.22 Å", "moved_from_there_Å": 0.14, "spin_in_s,_p_and_d": {"r²SCAN": "0.078 0.062 0.008", "LAK": "0.086 0.073 0.006", "HSE06": "0.094 0.063 0.009"}, "isotropic_coupling_MHz": {"r²SCAN": 2415, "LAK": 2506, "HSE06": 2657}, "principal_values_MHz": {"r²SCAN": [2345, 2352, 2548], "LAK": [2427, 2432, 2659], "HSE06": [2581, 2588, 2802]}}, {"nucleus": "¹⁷O of atom 169", "neighbours_(and_how_many_O_each_metal_has)": "In at 2.16 Å (5 O), In at 2.17 Å (4 O), In at 2.20 Å (5 O), In at 2.28 Å (6 O)", "from_the_defect_Å": 2.92, "in_the_perfect_film": "In at 2.11 Å (5 O), In at 2.17 Å (5 O), In at 2.19 Å (5 O), In at 2.31 Å (6 O)", "moved_from_there_Å": 0.1, "spin_in_s,_p_and_d": {"r²SCAN": "0.007 0.044 0.000", "LAK": "0.007 0.048 0.000", "HSE06": "0.007 0.045 0.000"}, "isotropic_coupling_MHz": {"r²SCAN": -59.4, "LAK": -61.4, "HSE06": -65.3}, "principal_values_MHz": {"r²SCAN": [-50.8, -50.9, -76.6], "LAK": [-52.6, -52.7, -78.9], "HSE06": [-56.1, -56.3, -83.6]}}, {"nucleus": "¹⁷O of atom 175", "neighbours_(and_how_many_O_each_metal_has)": "In at 2.17 Å (4 O), In at 2.18 Å (6 O), In at 2.21 Å (6 O), In at 2.39 Å (6 O)", "from_the_defect_Å": 3.0, "in_the_perfect_film": "In at 2.13 Å (6 O), In at 2.16 Å (5 O), In at 2.17 Å (6 O), In at 2.44 Å (6 O)", "moved_from_there_Å": 0.1, "spin_in_s,_p_and_d": {"r²SCAN": "0.005 0.037 0.000", "LAK": "0.005 0.041 0.000", "HSE06": "0.006 0.038 0.000"}, "isotropic_coupling_MHz": {"r²SCAN": -47.9, "LAK": -49.1, "HSE06": -52.7}, "principal_values_MHz": {"r²SCAN": [-40.5, -40.7, -62.4], "LAK": [-41.4, -41.8, -64.0], "HSE06": [-44.7, -45.0, -68.3]}}, {"nucleus": "¹¹⁵In of atom 29", "neighbours": "O at 2.04, 2.06, 2.07 and 2.08 Å; nearest metal Ga at 2.93 Å", "from_the_defect_Å": 2.25, "in_the_perfect_film": "O at 2.06, 2.11, 2.13, 2.13 and 2.13 Å; nearest metal Ga at 2.95 Å", "moved_from_there_Å": 0.22, "spin_in_s,_p_and_d": {"r²SCAN": "0.012 0.013 0.006", "LAK": "0.010 0.013 0.007", "HSE06": "0.014 0.014 0.007"}, "isotropic_coupling_MHz": {"r²SCAN": 357, "LAK": 291, "HSE06": 379}, "principal_values_MHz": {"r²SCAN": [337, 341, 392], "LAK": [270, 274, 331], "HSE06": [357, 361, 419]}}, {"nucleus": "¹¹⁵In of atom 27", "neighbours": "O at 2.09, 2.10, 2.13, 2.26 and 2.27 Å; nearest metal In at 3.23 Å", "from_the_defect_Å": 2.27, "in_the_perfect_film": "O at 2.09, 2.10, 2.13, 2.25, 2.31 and 2.42 Å; nearest metal In at 3.28 Å", "moved_from_there_Å": 0.17, "spin_in_s,_p_and_d": {"r²SCAN": "0.010 0.009 0.003", "LAK": "0.009 0.008 0.004", "HSE06": "0.012 0.010 0.004"}, "isotropic_coupling_MHz": {"r²SCAN": 314, "LAK": 243, "HSE06": 319}, "principal_values_MHz": {"r²SCAN": [301, 302, 339], "LAK": [228, 230, 270], "HSE06": [304, 305, 347]}}, {"nucleus": "¹¹⁵In of atom 40", "neighbours": "O at 2.17, 2.18, 2.18, 2.23, 2.25 and 2.27 Å; nearest metal In at 3.08 Å", "from_the_defect_Å": 4.69, "in_the_perfect_film": "O at 2.13, 2.17, 2.18, 2.24, 2.26 and 2.29 Å; nearest metal In at 3.07 Å", "moved_from_there_Å": 0.05, "spin_in_s,_p_and_d": {"r²SCAN": "0.005 0.001 0.000", "LAK": "0.004 0.001 0.000", "HSE06": "0.005 0.001 0.000"}, "isotropic_coupling_MHz": {"r²SCAN": 143, "LAK": 117, "HSE06": 138}, "principal_values_MHz": {"r²SCAN": [142, 143, 145], "LAK": [115, 116, 118], "HSE06": [137, 138, 140]}}], "ESR_pattern's_standard_deviation_mT": {"whole": {"r²SCAN": 254.5, "LAK": 261.3, "HSE06": 278.8}, "without_the_nucleus_that_adds_most": {"r²SCAN": 57.5, "LAK": 44.9, "HSE06": 57.5}}, "run_times": ["r²SCAN single point with spin, and hyperfine couplings, in VASP (176 atoms): 1,992 s on 16 vCPUs (Intel Xeon).", "LAK single point with spin, and hyperfine couplings, in VASP (176 atoms): 1,843 s on 16 vCPUs (Intel Xeon).", "HSE06 single point with spin, and hyperfine couplings, in VASP (176 atoms): 4,736 s on 32 vCPUs (Intel Xeon)."]}